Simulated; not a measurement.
{"formula": "Ba3MgTiWO9", "space_group": "P6_3mc", "property": "Raman spectrum", "method": {"name": "harmonic modes at Γ, from force constants, Born charges and Raman tensors by perturbation theory in r²SCAN, with Placzek's formula for a powder's areas at 532 nm and 300 K, off resonance", "program": "The DFT code, with our own scripts for the modes, their symmetries and their areas", "known_error": "In our tests on 40 insulators, half of 110 measured Raman lines were met within 1.4%, and nine in ten within 7%; the line of largest area was the one that is measured strongest in 8 of 10 crystals (whose spectra we took from memory), and no efficiency was set against a measured one."}, "notes": ["Strongest means of largest area. Widths aren't calculated, and a narrow line may stand taller.", "Only a few kinds of bond are examined in naming a mode's motion, so it may also stretch others.", "Polar modes are given at their transverse frequencies, with only the Raman area that is scattered within about 15 cm⁻¹ of those. Their longitudinal and oblique waves scatter at other frequencies, and are left out of the lines, the total and the shares.", "Stability away from Γ wasn't calculated.", "The values leave out spin–orbit coupling.", "The remaining notes are on the crystal's structure and ground state.", "In a wide-gap oxide of Ti, V, Nb, Ta, Mo or W, the gap in r²SCAN is typically 0 to 15% below the measured edge of absorption, by our tests."], "values": {"lines_allowed_by_symmetry": 40, "strongest_line_cm-1": 825, "strongest_line_percent_of_area": 31, "strongest_line_efficiency_1e-9_per_cm_per_sr": 240, "total_efficiency_1e-9_per_cm_per_sr": 770, "lines": [{"frequency_cm-1": 52, "symmetry": "E2", "area_percent_of_strongest": "<1", "kinetic_energy_and_motion": "Ba 49%, W 36%"}, {"frequency_cm-1": 62, "symmetry": "E2", "area_percent_of_strongest": 1, "kinetic_energy_and_motion": "Ba 70%"}, {"frequency_cm-1": 76, "symmetry": "E1", "area_percent_of_strongest": 26, "kinetic_energy_and_motion": "Ba 50%, O 28%, W 16%"}, {"frequency_cm-1": 89, "symmetry": "A1", "area_percent_of_strongest": 17, "kinetic_energy_and_motion": "Ba 94%"}, {"frequency_cm-1": 99, "symmetry": "A1", "area_percent_of_strongest": 23, "kinetic_energy_and_motion": "Ba 90%"}, {"frequency_cm-1": 109, "symmetry": "E1", "area_percent_of_strongest": "<1", "kinetic_energy_and_motion": "Ba 94%"}, {"frequency_cm-1": 111, "symmetry": "A1", "area_percent_of_strongest": 2, "kinetic_energy_and_motion": "Ba 60%, W 23%"}, {"frequency_cm-1": 113, "symmetry": "E2", "area_percent_of_strongest": 30, "kinetic_energy_and_motion": "Ba 96%"}, {"frequency_cm-1": 115, "symmetry": "E1", "area_percent_of_strongest": 10, "kinetic_energy_and_motion": "O 60%, Ba 40%"}, {"frequency_cm-1": 128, "symmetry": "E2", "area_percent_of_strongest": 6, "kinetic_energy_and_motion": "Ba 58%, W 24%, O 17%"}, {"frequency_cm-1": 128, "symmetry": "E1", "area_percent_of_strongest": "<1", "kinetic_energy_and_motion": "Ba 53%, O 24%, W 20%"}, {"frequency_cm-1": 142, "symmetry": "E2", "area_percent_of_strongest": "<1", "kinetic_energy_and_motion": "O 58%, Ba 23%"}, {"frequency_cm-1": 166, "symmetry": "E2", "area_percent_of_strongest": 3, "kinetic_energy_and_motion": "O 91%"}, {"frequency_cm-1": 171, "symmetry": "E1", "area_percent_of_strongest": 7, "kinetic_energy_and_motion": "O 40%, Ti 28%, W 16%"}, {"frequency_cm-1": 215, "symmetry": "E2", "area_percent_of_strongest": "<1", "kinetic_energy_and_motion": "O 68%, Ti 25%"}, {"frequency_cm-1": 222, "symmetry": "E1", "area_percent_of_strongest": "<1", "kinetic_energy_and_motion": "O 93%"}, {"frequency_cm-1": 266, "symmetry": "A1", "area_percent_of_strongest": 1, "kinetic_energy_and_motion": "O 47%, W 37%"}, {"frequency_cm-1": 302, "symmetry": "E2", "area_percent_of_strongest": "<1", "kinetic_energy_and_motion": "O 87%"}, {"frequency_cm-1": 304, "symmetry": "E1", "area_percent_of_strongest": "<1", "kinetic_energy_and_motion": "O 51%, Mg 40%"}, {"frequency_cm-1": 304, "symmetry": "A1", "area_percent_of_strongest": 1, "kinetic_energy_and_motion": "Mg 60%, O 31%"}, {"frequency_cm-1": 321, "symmetry": "E2", "area_percent_of_strongest": "<1", "kinetic_energy_and_motion": "Mg 61%, O 28%"}, {"frequency_cm-1": 322, "symmetry": "E1", "area_percent_of_strongest": 2, "kinetic_energy_and_motion": "O 59%, Mg 40%"}, {"frequency_cm-1": 338, "symmetry": "E2", "area_percent_of_strongest": 3, "kinetic_energy_and_motion": "O 79%"}, {"frequency_cm-1": 355, "symmetry": "E1", "area_percent_of_strongest": 11, "kinetic_energy_and_motion": "O 88%"}, {"frequency_cm-1": 359, "symmetry": "A1", "area_percent_of_strongest": 3, "kinetic_energy_and_motion": "O 41%, Ti 34%, Mg 23%"}, {"frequency_cm-1": 366, "symmetry": "E1", "area_percent_of_strongest": 5, "kinetic_energy_and_motion": "O 66%"}, {"frequency_cm-1": 373, "symmetry": "E2", "area_percent_of_strongest": 10, "kinetic_energy_and_motion": "O 76%, Ti 17%"}, {"frequency_cm-1": 437, "symmetry": "A1", "area_percent_of_strongest": 4, "kinetic_energy_and_motion": "O 68%, Ti 26%"}, {"frequency_cm-1": 442, "symmetry": "E1", "area_percent_of_strongest": 7, "kinetic_energy_and_motion": "O 96%"}, {"frequency_cm-1": 443, "symmetry": "E2", "area_percent_of_strongest": 22, "kinetic_energy_and_motion": "O 98%"}, {"frequency_cm-1": 498, "symmetry": "A1", "area_percent_of_strongest": 14, "kinetic_energy_and_motion": "O 88%; stretches Ti–O"}, {"frequency_cm-1": 521, "symmetry": "E1", "area_percent_of_strongest": "<1", "kinetic_energy_and_motion": "O 99%; stretches W–O"}, {"frequency_cm-1": 525, "symmetry": "E2", "area_percent_of_strongest": 4, "kinetic_energy_and_motion": "O 98%; stretches W–O"}, {"frequency_cm-1": 613, "symmetry": "E2", "area_percent_of_strongest": 1, "kinetic_energy_and_motion": "O 82%, Ti 15%; stretches Ti–O and W–O"}, {"frequency_cm-1": 616, "symmetry": "E1", "area_percent_of_strongest": 1, "kinetic_energy_and_motion": "O 84%; stretches Ti–O and W–O"}, {"frequency_cm-1": 629, "symmetry": "A1", "area_percent_of_strongest": 4, "kinetic_energy_and_motion": "O 95%; stretches W–O"}, {"frequency_cm-1": 666, "symmetry": "E2", "area_percent_of_strongest": 1, "kinetic_energy_and_motion": "O 90%; stretches W–O and Ti–O"}, {"frequency_cm-1": 666, "symmetry": "E1", "area_percent_of_strongest": "<1", "kinetic_energy_and_motion": "O 88%; stretches W–O and Ti–O"}, {"frequency_cm-1": 767, "symmetry": "A1", "area_percent_of_strongest": 2, "kinetic_energy_and_motion": "O 95%; stretches Ti–O"}, {"frequency_cm-1": 825, "symmetry": "A1", "area_percent_of_strongest": 100, "kinetic_energy_and_motion": "O 96%; stretches W–O"}], "optical_modes_by_where_symmetry_allows_them": {"Raman": "15E2", "Raman and infrared": "11A1 + 14E1", "neither Raman nor infrared": "3A2 + 12B1 + 3B2"}, "mean_electronic_permittivity": 4.14}, "structure": {"cell": {"a": 5.801, "c": 14.18}, "sites": [["Ba", "2a", 0, 0, 0], ["Ba", "2b", "1/3", "2/3", 0.146], ["Ba", "2b", "1/3", "2/3", 0.8379], ["Mg", "2a", 0, 0, 0.243], ["Ti", "2b", "1/3", "2/3", 0.6019], ["W", "2b", "1/3", "2/3", 0.4003], ["O", "6c", 0.1711, 0.8289, 0.6611], ["O", "6c", 0.1737, 0.8263, 0.331], ["O", "6c", 0.4825, 0.5175, 0.4907]], "relaxed_in": "r²SCAN", "starting_structure": "a calculated one from the Materials Project"}, "ground_state": {"method": "r²SCAN", "program": "dft", "energy_above_hull_meV_per_atom": 10, "magnetic_order": "none"}, "notes_on_the_results": {"notes": ["In the vibration at 825 cm⁻¹, with the largest move of an atom taken as 0.1 Å, the first-order changes of length include −0.01 to +0.06 Å for Ti–O (1.83 to 2.17 Å long, and changing most at 1.83), +0.04 to +0.10 Å for W–O (1.88 to 1.97 Å long, and changing most at 1.88), −0.10 to −0.05 Å for Mg–O (2.07 to 2.15 Å long, and changing most at 2.15) and −0.04 to 0.00 Å for Ba–O (2.85 to 3.07 Å long, and changing most at 2.88).", "For the three strongest lines, the sites with at least 15% of the kinetic energy are: O2 (65%) and O1 (19%) in the A1 line at 825 cm⁻¹; Ba1 (62%) and Ba2 (27%) in the E2 line at 113 cm⁻¹; Ba2 (33%), Ba3 (16%) and W (16%) in the E1 line at 76 cm⁻¹. An element's sites are numbered in the structure's order."]}, "run_times": {"this_property": ["r²SCAN DFPT Γ-point phonons, permittivity and Born charges with their ground state (30 atoms, 32 k-points, further k-points of its own for the field's response): 2.8 min on 16 vCPUs (Intel Xeon).", "r²SCAN DFPT Raman tensors and χ⁽²⁾ with their ground state (30 atoms, 18 k-points, 32-point k-mesh for the density and further k-points of its own for the field's response): 4.6 min on 16 vCPUs (Intel Xeon).", "Together these used 2.0 vCPU-hours."]}}